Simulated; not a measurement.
{"formula": "BiSnBS4", "space_group": "P2_1", "property": "point defect", "of": {"defect": "interstitial H"}, "method": {"name": "r²SCAN+rVV10 supercell at one k-point, searched from several starting structures in PBEsol, corrected for its size, and set against HSE06's band edges", "program": "VASP 6.6.1, with our DFT code for the band edges and the permittivity, and pydefect 0.10.1 for the correction", "known_error": "Hydrogen's levels were 0.07 eV from measured ones on average in eight semiconductors; formation energies were 0.5 eV off for Schottky and Frenkel pairs, nearly all in halides, and a like calculation of neutral oxygen vacancies was 0.8 eV off."}, "notes": ["Charges from +1 to −1 were calculated, in a supercell of 56 atoms whose images lie 11.2 Å apart. There, at one mean-value k-point, away from Γ, VASP relaxed twelve defect structures with PBEsol, and then, with r²SCAN+rVV10, the best at each charge that the defect held. A relaxation stops, often at its first step in the second functional, once it is predicted to gain under 4 meV more in the first or 8 meV in the second, and that gain is counted. One that runs out of steps may have up to 50 meV left. The size correction (after Kumagai and Oba) uses a static permittivity of 11 to 56 by axis.", "H₂ is taken as no richer than at 1000 K and 1 bar, and all else is at 0 K. Steam and hydrogen's other gaseous compounds are counted only as solids at 0 K, so in a crystal that hydrogen reduces easily the true formation energy is higher.", "Only its likeliest places were calculated, so a lower one may have been missed. Only the nearest neighbours are listed, so longer bonds may be left out.", "The remaining notes are on the crystal's structure and ground state.", "Without spin–orbit coupling, the gap in r²SCAN+rVV10 of a compound of Pb, Bi or Po can be far wider than the real one, as it is in PbTe and Bi₂Te₃.", "With spin–orbit coupling a gap in r²SCAN+rVV10 is usually too narrow, so it needn't be nearer the real one than the gap without."], "structure": {"cell": {"a": 5.979, "b": 6.267, "c": 9.124, "beta": 107.63}, "sites": [["Bi", "2a", 0.1919, 0, 0.355], ["Sn", "2a", 0.2301, 0.0724, 0.9426], ["B", "2a", 0.3468, 0.4963, 0.3032], ["S", "2a", 0.0651, 0.4929, 0.3398], ["S", "2a", 0.0967, 0.4801, 0.9218], ["S", "2a", 0.4931, 0.251, 0.2826], ["S", "2a", 0.5035, 0.7403, 0.2988]], "relaxed_in": "r²SCAN+rVV10", "starting_structure": "a guess, made by putting other elements into another crystal's structure, and relaxing or resizing it with learned potentials"}, "values": {"host_band_gap_eV": 2.05, "stable_charges": [1, -1], "transition_levels": [{"charges": "+1/-1", "above_valence_band_eV": 1.13, "below_conduction_band_eV": 0.92}], "formation_energy_with_fermi_level_at_valence_band_top_eV": {"+1": 0.13, "0": 1.85, "-1": 2.4}, "formation_energy_with_fermi_level_in_mid_gap_eV": 1.16, "growth_for_these_energies": {"favours_the_defect": "most", "chemical_potentials_from_elements_at_0_K_eV": {"H": -0.71}, "in_equilibrium_with": ["H₂ gas at 1000 K and 1 bar"]}}, "ground_state": {"method": "r²SCAN+rVV10", "program": "our DFT code", "energy_above_hull_meV_per_atom": 0, "magnetic_order": "none"}, "notes_on_the_results": {"notes": ["Aligned by the mean electrostatic potential, HSE06's valence-band top lies 0.22 eV below r²SCAN+rVV10's, and its conduction-band bottom 0.16 eV above r²SCAN+rVV10's, whose gap is 1.67 eV with the supercell's settings. These values leave out spin–orbit coupling, which narrows the ground state's gap by 0.18 eV. Unless it is said below, a deep level stays put while those edges move, so its depth changes by that edge's shift.", "The level (+1/−1) takes more than one electron at once (negative U), and there the charge 0 lies 0.59 eV higher.", "At a charge of +1, it has 1 S at 1.35 Å. At a charge of −1, it has 1 B at 1.22 Å."]}, "run_times": {"this_property": ["Our DFT code, r²SCAN single point, 2 runs (14 atoms): 10 s (30 k-points) and 26 s (120 k-points) on 4 vCPUs (AMD EPYC).", "Our DFT code, r²SCAN single point with band energies (14 atoms, 30 k-points, bands at 100 k-points): 16 s on 16 vCPUs (AMD EPYC).", "Our DFT code, r²SCAN single point with band energies, 2 runs (14 atoms, 30 k-points): 22 s (bands at 35 k-points) and 26 s (bands at 40 k-points) on 4 vCPUs (AMD EPYC).", "Our DFT code, HSE06 single point with band energies (14 atoms, 30 k-points, bands at 5 k-points): 88 s on 16 vCPUs (AMD EPYC).", "Our DFT code, r²SCAN single point with band energies (14 atoms, 60 k-points, bands at 4 k-points): 20 s on 4 vCPUs (AMD EPYC).", "Our DFT code, r²SCAN DFPT Γ-point phonons, permittivity and Born charges with their ground state (14 atoms, 60 k-points, further k-points of its own for the field's response): 61 s on 16 vCPUs (AMD EPYC).", "Our DFT code, r²SCAN DFPT Γ-point phonons with their ground state (14 atoms, 200 k-points): 87 s on 16 vCPUs (AMD EPYC).", "pydefect, finite-size charge corrections, 15 runs: 2 to 3 s each on 4 vCPUs (AMD EPYC), summing to 34 s.", "Its runs, timed or not, include those on the perfect crystal, and any on an element, but not those behind its hull of competing phases."]}}